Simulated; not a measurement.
{"formula": "Sc2HfCo5B2", "space_group": "P4/mbm", "property": "Bader charges", "method": {"name": "r²SCAN, with Bader's analysis of the density", "program": "our DFT code", "known_error": "In our tests on over 100 crystals, our DFT code's and VASP's mean charges of an element differed by 0.01 e in the median, and by about 0.3 e at most, in perchlorates, where our DFT code's match a calculation with all the electrons."}, "notes": ["Sites are numbered by element in the order of the structure's list, and are given only where an element's atoms differ by 0.05 e or more.", "A Bader charge is not an oxidation state: in a salt it's usually smaller, and in an alloy it also counts how the atoms share the space.", "Our own script averages the atoms' charges, and gives any maximum of the density on a bond between two like atoms of a non-metal or metalloid to those atoms.", "Electrons between the atoms, as in an electride, count as an atom's unless the density has a maximum there.", "The values leave out spin–orbit coupling.", "The remaining notes are on the crystal's structure and ground state.", "r²SCAN puts the magnetic metals Cr, Fe and Co too low in energy beside many of their compounds, so one that has been made can seem unstable, most of all where that element is among its competing phases.", "r²SCAN can give a metal moments that are too large, or that the real one lacks, and can choose the wrong order."], "values": {"mean_charges_e": {"Sc": 1.58, "Hf": 1.32, "Co": -0.66, "B": -0.58}, "charges_of_unlike_sites_e": {"Co1": -0.29, "Co2": -0.75}, "mean_basin_volumes_Å3": {"Sc": 9.8, "Hf": 13.5, "Co": 13.8, "B": 8.8}}, "structure": {"cell": {"a": 8.909, "c": 3.018}, "sites": [["Sc", "4g", 0.1749, 0.6749, 0], ["Hf", "2a", 0, 0, 0], ["Co", "2c", 0, 0.5, 0.5], ["Co", "8j", 0.0698, 0.2299, 0.5], ["B", "4g", 0.3822, 0.8822, 0]], "relaxed_in": "r²SCAN", "starting_structure": "a calculated one from the Alexandria database"}, "ground_state": {"method": "r²SCAN", "program": "our DFT code", "energy_above_hull_meV_per_atom": 36, "magnetic_order": "ferrimagnetic", "kind_of_order_is_decided_in_this_method": false}, "run_times": {"this_property": ["Our DFT code, r²SCAN single point with Bader charges (20 atoms, 352 k-points, spin-polarised): 7.3 min on 32 vCPUs (AMD EPYC)."]}}